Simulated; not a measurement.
{"formula": "C4H26B14N4O26", "space_group": "P-1", "property": "band gap", "method": {"name": "HSE06, without phonons or spin–orbit coupling, but for the values that name the coupling", "program": "dft", "known_error": "In our tests on crystals of molecules or rare-gas atoms, HSE06's gap was 2 to 4.6 eV narrower than our G₀W₀'s and 3.8 narrower than one measured band gap, though 0.3 above one edge of absorption."}, "notes": ["Coordinates of k are in the reciprocal axes of the conventional cell."], "values": {"band_gap_eV": 7.62, "gap_type": "indirect", "valence_top_at": "zone-boundary point k = (−0.5, 0.5, 0.5)", "conduction_bottom_at": "Γ", "least_direct_gap_eV": 7.65, "least_direct_gap_at": "Γ", "band_gap_with_spin_orbit_eV": 7.62}, "structure": {"cell": {"a": 8.438, "b": 8.669, "c": 9.994, "alpha": 94.42, "beta": 97.31, "gamma": 116.62}, "sites": [["C", "2i", 0.0832, 0.2085, 0.1304], ["C", "2i", 0.1731, 0.262, 0.2794], ["H", "2i", 0.0386, 0.9167, 0.8843], ["H", "2i", 0.0334, 0.7033, 0.0198], ["H", "2i", 0.0665, 0.6553, 0.863], ["H", "2i", 0.0839, 0.2807, 0.3416], ["H", "2i", 0.0902, 0.0045, 0.3144], ["H", "2i", 0.1358, 0.4606, 0.0906], ["H", "2i", 0.1438, 0.5201, 0.5684], ["H", "2i", 0.1755, 0.1996, 0.0665], ["H", "2i", 0.2617, 0.149, 0.4314], ["H", "2i", 0.3008, 0.3817, 0.2943], ["H", "2i", 0.2959, 0.096, 0.2765], ["H", "2i", 0.2813, 0.7537, 0.6892], ["H", "2i", 0.4649, 0.2153, 0.618], ["B", "2i", 0.0313, 0.3215, 0.7462], ["B", "2i", 0.2023, 0.6464, 0.4133], ["B", "2i", 0.2777, 0.2644, 0.6855], ["B", "2i", 0.2932, 0.7976, 0.2122], ["B", "2i", 0.3526, 0.5098, 0.8525], ["B", "2i", 0.4097, 0.9759, 0.8118], ["B", "2i", 0.4665, 0.7493, 0.0446], ["O", "2i", 0.0257, 0.5998, 0.365], ["O", "2i", 0.0994, 0.2079, 0.6837], ["O", "2i", 0.1143, 0.7799, 0.187], ["O", "2i", 0.1766, 0.4651, 0.8452], ["O", "2i", 0.2526, 0.6004, 0.5339], ["O", "2i", 0.2614, 0.8191, 0.7633], ["O", "2i", 0.3141, 0.6924, 0.0978], ["O", "2i", 0.3311, 0.7357, 0.3408], ["O", "2i", 0.3312, 0.1721, 0.6015], ["O", "2i", 0.3879, 0.0887, 0.9053], ["O", "2i", 0.4077, 0.4146, 0.77], ["O", "2i", 0.4288, 0.982, 0.2259], ["O", "2i", 0.4871, 0.6532, 0.9383], ["N", "2i", 0.0275, 0.3379, 0.0839], ["N", "2i", 0.2084, 0.1209, 0.3271]], "relaxed_in": "r²SCAN+rVV10", "starting_structure": "a measured one from the Crystallography Open Database"}, "ground_state": {"method": "r²SCAN+rVV10", "program": "dft", "energy_above_hull_meV_per_atom": 33, "band_gap_eV": 6.31, "magnetic_order": "none"}, "notes_on_the_results": {"notes": ["Spin–orbit coupling doesn't change the gap in r²SCAN on this structure, and so is taken not to change HSE06's."]}, "run_times": {"this_property": ["HSE06 single point with band energies (74 atoms, 12 k-points, bands at 6 k-points): 61 s on 32 vCPUs (Intel Xeon).", "r²SCAN single point, 2 runs (74 atoms): 19 s (18 k-points) and 30 s (75 k-points) on 16 vCPUs (Intel Xeon).", "r²SCAN single point with band energies, 2 runs (74 atoms, 18 k-points): 31 s (bands at 22 k-points) and 63 s (bands at 96 k-points) on 16 vCPUs (Intel Xeon).", "r²SCAN+SOC single point with band energies (74 atoms, 18 k-points, with a search for the band edges over many further k-points): 79 s on 16 vCPUs (Intel Xeon).", "Together these used 92 vCPU-minutes.", "Of these, the runs added for a study of the band edges with spin–orbit coupling (methods run: r²SCAN, r²SCAN+SOC) used 59 vCPU-minutes.", "A calculation may also rest on runs that weren't added for it."]}}